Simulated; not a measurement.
{"formula": "LiY2FeO6", "space_group": "R-3", "property": "band gap", "method": {"name": "HSE06, without phonons or spin–orbit coupling", "program": "dft", "known_error": "In our tests on 44 magnetic insulators of 3d metals, HSE06 missed the measured gap, mostly an edge of absorption, by 0.7 eV on average, and was usually too wide."}, "notes": ["Whether the gap is direct is judged in the zone of the magnetic cell, which is twice as large as the crystal's primitive cell and folds its bands.", "Excitations within a partly filled d shell can absorb light far below this gap.", "The remaining notes are on the crystal's structure and ground state.", "r²SCAN+U can choose the wrong magnetic order, or give one to a crystal that really has none."], "values": {"band_gap_eV": 2.6, "gap_type": "indirect, but nearly direct", "least_direct_gap_eV": 2.62, "sizes_of_the_largest_moments_within_atomic_spheres_μB": {"Fe": 2.66}}, "structure": {"cell": {"a": 5.371, "c": 12.465}, "sites": [["Li", "3a", 0, 0, 0], ["Y", "6c", 0, 0, 0.2523], ["Fe", "3b", 0, 0, 0.5], ["O", "18f", 0.0212, 0.4268, 0.2499]], "relaxed_in": "r²SCAN+U (U = 2.5 eV on Fe)", "starting_structure": "a guess, made by putting other elements into another crystal's structure, and relaxing or resizing it with learned potentials"}, "ground_state": {"method": "r²SCAN+U", "program": "dft", "energy_above_hull_meV_per_atom": 56, "band_gap_eV": 1.71, "magnetic_order": "antiferromagnetic"}, "notes_on_the_results": {"notes": ["The remaining notes are on the crystal's structure and ground state.", "Another structure of this formula, one from our own calculations in space group P2_1/c, lies 49 meV per atom below the crystal."]}, "run_times": {"this_property": ["HSE06 single point with band energies (20 atoms, 32 k-points, bands at 2 k-points, spin-polarised): 47 s on 16 vCPUs (Intel Xeon)."]}}